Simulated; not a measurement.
{"formula": "Sr6Mn2RuO12", "space_group": "C2/m", "property": "orbital make-up of the electronic states", "method": {"name": "r²SCAN+U (U = 1.7 eV on Mn), with Löwdin's projections of the states", "program": "our DFT code", "known_error": "In our tests on eleven compounds of Cr to Ni, VASP's U, which acts on other orbitals than our DFT code's, gave the d states 1 to 9 points more of the valence edge, in one made the lowest empty state another band's, and moved the d states' centre up by up to 0.4 eV and the anion's p down by up to 0.6 in the five where those were compared, while another choice of orbitals often changes a share by 10 to 60% of itself."}, "notes": ["Our DFT code projects the states on free atoms' orbitals, made orthogonal by Löwdin's method, and our own script averages over energy, so counts and shares are approximate.", "A shell's centre is the mean energy of the middle 80% of its filled states, over all its element's atoms, and its marks are the means around their 10% and 90% points. Its count includes its share of the bonds, so a formally empty shell has one too.", "What a shell has below the lowest energy that is counted, as in the 2s bands of N, O and F, is left out, so its count can be short.", "Energies are from the Fermi level, and states are counted down to −12 eV. A shell may have gaps between its marks, so its centre is a mean and needn't be a level. Weight in a distant band can pull a mark far out, and the centre too.", "The U lowers the filled states of the shell that it acts on and raises the empty ones, so these figures depend on its size.", "Densities of states are of both spins, and are converged to about 5%, except beside narrow peaks and in dips. Those at the Fermi level are averaged over about 0.1 eV, so beside a steep edge they take in its tail.", "The rest of the states lies in shells that aren't named, such as most elements' outer s, or in no orbital, as between the atoms. Most metals' empty p shells aren't projected on, so their neighbours' counts and shares take in part of that weight.", "The empty d shell of Sr is projected on for the shares, and not for the counts.", "The d shell of Sr is wide enough to take in part of the neighbours' states, so its weight at the Fermi level can be too high.", "The remaining notes are on the crystal's structure and ground state.", "r²SCAN+U can choose the wrong magnetic order, or give one to a crystal that really has none."], "caution": "The crystal's structure or ground state is in some doubt; see the notes after the results.", "structure": {"cell": {"a": 16.482, "b": 5.49, "c": 6.799, "beta": 113.8}, "sites": [["Sr", "4i", 0.1221, 0, 0.7159], ["Sr", "4i", 0.2176, 0, 0.2885], ["Sr", "4i", 0.4517, 0, 0.7091], ["Mn", "4i", 0.3318, 0, 0.9996], ["Ru", "2a", 0, 0, 0], ["O", "4e", 0.25, 0.25, 0], ["O", "4i", 0.0533, 0, 0.3193], ["O", "4i", 0.2814, 0, 0.6867], ["O", "4i", 0.3857, 0, 0.3135], ["O", "8j", 0.0824, 0.2486, 0]], "relaxed_in": "r²SCAN+U (U = 1.7 eV on Mn)", "starting_structure": "a guess, made by putting other elements into another crystal's structure, and relaxing or resizing it with learned potentials"}, "values": {"filled_shells": {"Mn 3d": {"electrons_per_atom": 4.9, "centre_eV": -4.57, "lower_mark_eV": -6.3, "upper_mark_eV": -1.6}, "Ru 4d": {"electrons_per_atom": 5.6, "centre_eV": -5.27, "lower_mark_eV": -7.3, "upper_mark_eV": -1.2}, "O 2p": {"electrons_per_atom": 5.2, "centre_eV": -3.35, "lower_mark_eV": -6.0, "upper_mark_eV": -1.8}}, "states_at_the_fermi_level_per_eV_per_atom": 0.04, "mean_states_per_eV_per_atom_in_ranges_from_the_fermi_level": {"−1.5 to 0 eV": 0.12, "−0.3 to 0 eV": 0.029, "0 to 0.3 eV": 0.05, "0 to 1.5 eV": 0.13}, "shares_at_the_fermi_level_percent": {"Mn 3d": 52, "O 2p": 30, "Ru 4d": 6, "Sr 4d": 1, "the rest": 11}, "states_at_the_fermi_level_per_eV_per_atom_of_its_element": {"Sr 4d": 0.002, "Mn 3d": 0.22, "Ru 4d": 0.054, "O 2p": 0.021}}, "ground_state": {"method": "r²SCAN+U", "program": "our DFT code", "energy_above_hull_meV_per_atom": 0, "magnetic_order": "ferrimagnetic"}, "notes_on_the_results": {"notes": ["Within 1.5 eV of the Fermi level the density of states, per eV and atom and averaged over about 0.1 eV, is highest (0.56) at +0.55 eV. It stays above half of that from +0.43 to +0.72 eV. Within 1.5 eV of the Fermi level it is lowest (0.008) at +1.20 eV.", "The remaining notes are on the crystal's structure and ground state.", "The electrons with a U may settle in several states, and this is the lowest that a search found in this cell.", "The crystal comes out as a metal with its U, which suits insulators: a U favours moments, and an order of charges or orbitals that would open a gap can be missed.", "The ground state leaves out spin–orbit coupling, which is strong on Ru, and can change or remove the moments, and with them the order and any gap."]}, "run_times": {"this_property": ["Our DFT code, r²SCAN+U single point with density of states, 2 runs (21 atoms, 294 k-points, 1,859-point k-mesh for the density of states, spin-polarised): 3.9 to 4.2 min each on 16 vCPUs (AMD EPYC).", "Of these, the runs added for the analysis of the shells (methods run: r²SCAN+U) used 62 vCPU-minutes.", "Of these, the runs added for the analysis of the Fermi level (methods run: r²SCAN+U) used 68 vCPU-minutes.", "A calculation may also rest on runs that weren't added for it."]}}